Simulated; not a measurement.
{"film": "amorphous In–Ga oxide (In:Ga = 1:5)", "defect": "an oxygen vacancy", "method": "Plane-wave PAW DFT in VASP 6.6.1, with the potentials In_d, Ga_d_GW, Zn, O and H, at 450 eV, in a periodic amorphous cell of about 72 metal atoms, made self-consistent at the one k-point (¼, ¼, ¼). Each run begins with a rough one in PBEsol, which in a charged cell gives a BRMIX warning, as it starts from neutral atoms. Every run is a single point at a structure that r²SCAN relaxed in our DFT code, in a cell that a learned potential had quenched. A defect's structure is a minimum from a search about one site. It needn't be the lowest there, nor its charge the stable one. The cell has one defect for about 100 O, and a uniform background cancels any charge. Its O are matched to the perfect film's by the least movement, which also names any vacant site, and a distance from the defect is from the nearest of that site and its H. r²SCAN and LAK are meta-GGAs, and HSE06 is a screened hybrid. A quadrupole coupling, as NMR sees it, is C_Q = eQV_zz/h, where V_zz is the largest principal value in size of the electric field gradient at the nucleus, with the atoms at rest and no spin. η is that tensor's asymmetry, from 0 to 1, and near 1 the sign of C_Q means little. Q is 2.85783 for ²H, −25.58 for ¹⁷O, 772 for ¹¹⁵In, 107 for ⁷¹Ga and 122 for ⁶⁷Zn, in mb (Pyykkö, Mol. Phys. 116, 1328, 2018), the last good to 8%. The cores are frozen, so their polarisation is left out. The atoms described are any H, any hydroxyl's O, the nearest metal to any H on metal and, where electrons are trapped, the nearby metal or pair of metals whose spheres gain most s electrons in r²SCAN. Beside an H, those must also match the metals that hold the electrons in our DFT code. If that leaves no O or no metal, the most changed one is added, which is that within 4 Å whose 1s level the defect moves most, up or down. In, Ga and Zn count as bonded to O within 2.65, 2.35 and 2.5 Å, and to H within 2.45, 2.2 and 2.25, and H to O within 1.3.", "film's_making": "The film is modelled by 8 cubic, periodic and stoichiometric cells of 180 atoms, with no surface and no hydrogen of their own. A learned potential cooled each from a melt, at 10 K/ps from 1,900 to 700 K, at no pressure. r²SCAN relaxed the cells to zero pressure, though a cube keeps a shear stress of about 1 GPa, and aged them: it put a vacancy (neutral, and +2) or a proton at each O, or a hydride beside each metal atom, relaxed, undid that and relaxed again, and kept any form that was over 0.04 eV lower with no O–O or metal–metal bond. A wider search can still find lower ones. A sputtered or ALD film isn't made so, and its structure may differ.", "known_errors": "Against PySCF's r²SCAN with all electrons in 11 small molecules, the gradients at In, Ga and Zn were on average 10 to 12% too small with the usual potentials, and 2 to 4% with semicore ones, which free the next s and p shells. With either they were about 4% too small at O, and 3% too large at H. In four cells of amorphous InGaZnO₄, semicore potentials raised In's by 10%, Ga's by 9% and Zn's by 4%. No value here is corrected for that. In five defects' cells with the usual potentials, a cutoff of 600 eV or four k-points moved an element's in r²SCAN by under 1% on average. No larger cell was tried, and no second code has repeated a film.", "lab_check": "Against seven measured couplings of Zn, Ga and O in crystalline oxides and hydroxides, r²SCAN's median miss was 20%, which misses our bar of 15%, LAK's 20% and HSE06's 18%. r²SCAN's were 20 to 26% too small at three Ga, 43% at the one Zn, and up to 17% too large at three O. With semicore potentials, which we tried afterwards, its median miss was 18%. We found none at In or H, or in a film.", "series": "Quadrupole couplings: oxygen vacancies in amorphous In–Ga oxide (In:Ga = 1:5)", "cell": {"name": "cell 3, site 161, from a later search", "atoms_with_no_defect": "In12 Ga60 O108", "side_Å": 13.06, "film's_density_g/cm³": 5.5}, "charge": "+2", "metals_about_the_vacant_site_in_the_perfect_film": "InGa2", "atoms_within_4_Å_of_the_defect_or_described_below,_by_their_numbers_in_this_cell,_xyz_in_Å": "the vacant site: 0.00 0.00 0.00; O 91: -1.65 -0.38 -0.84; In 10: 0.06 -1.81 -0.67; Ga 70: -1.14 1.38 -0.92; O 132: -0.66 2.04 0.72; O 168: 2.17 0.92 -0.09; O 117: -0.93 -1.95 1.13; Ga 46: 1.13 1.90 1.32; Ga 21: 1.78 0.60 -1.88; O 109: 0.20 1.49 -2.21; O 129: 0.89 0.28 2.66; O 131: 1.25 -1.14 -2.37; O 85: 2.16 -1.95 -0.12; In 7: -2.94 -1.06 0.92; O 112: -2.27 0.33 2.41; Ga 31: -0.77 -0.26 3.30; O 157: -2.61 2.42 -1.39; Ga 33: -2.36 -1.30 -2.85; O 82: -0.12 -3.84 -1.07", "about_this_form": ["The perfect film here is a lower form of the cell, to which the search for this defect led.", "The film doesn't go back once this defect is undone, so its changes include a lasting rearrangement."], "nuclei": [{"nucleus": "¹⁷O of atom 157", "is": "the most changed O within 4 Å", "neighbours_(and_how_many_O_each_metal_has)": "Ga at 1.86 Å (4 O), Ga at 1.90 Å (4 O), Ga at 1.92 Å (4 O)", "from_the_defect_Å": 3.82, "in_the_perfect_film": "Ga at 1.82 Å (4 O), Ga at 1.89 Å (5 O), Ga at 2.04 Å (5 O)", "moved_from_there_Å": 0.24, "in_the_perfect_film_in_r²SCAN": {"C_Q_MHz": 3.61, "η": 0.76}, "C_Q_MHz": {"r²SCAN": 5.04, "LAK": 4.8, "HSE06": 5.19}, "η": {"r²SCAN": 0.51, "LAK": 0.52, "HSE06": 0.49}}, {"nucleus": "¹¹⁵In of atom 10", "is": "the most changed metal within 4 Å", "neighbours": "O at 2.06, 2.08, 2.18, 2.18 and 2.23 Å; nearest metal Ga at 3.12 Å", "from_the_defect_Å": 1.93, "in_the_perfect_film": "O at 2.05, 2.06, 2.08, 2.09 and 2.18 Å; nearest metal Ga at 3.10 Å", "moved_from_there_Å": 0.24, "in_the_perfect_film_in_r²SCAN": {"C_Q_MHz": 325, "η": 0.29}, "C_Q_MHz": {"r²SCAN": 213, "LAK": 211, "HSE06": 223}, "η": {"r²SCAN": 0.94, "LAK": 0.95, "HSE06": 0.95}}], "other_atoms_within_4_Å": {"columns": "the atom (and its neighbours), its distance from the defect in Å, C_Q in MHz in the perfect film in r²SCAN, the same here in r²SCAN, LAK and HSE06, and η here in r²SCAN", "rows": ["O 91 (In2Ga2, was InGa2) 1.89 5.07 3.06 2.95 3.19 0.19", "Ga 70 (4 O, was 5 O) 2.01 23.1 -9.1 -9.0 -9.3 0.68", "O 132 (Ga3) 2.26 5.38 6.24 5.94 6.42 0.29", "O 168 (Ga3) 2.36 5.94 6.86 6.49 7.05 0.22", "O 117 (In2Ga) 2.44 4.93 4.31 3.95 4.55 0.28", "Ga 46 (6 O, was 5 O) 2.57 10.0 -11.3 -11.5 -11.7 0.12", "Ga 21 (4 O) 2.66 16.0 11.7 11.6 12.1 0.42", "O 109 (Ga3) 2.67 5.10 5.67 5.35 5.83 0.20", "O 129 (Ga3) 2.82 4.46 5.37 5.09 5.48 0.54", "O 131 (InGa2) 2.91 -5.20 3.90 -3.74 4.03 0.99", "O 85 (InGa2) 2.91 4.12 5.20 4.93 5.37 0.45", "In 7 (5 O, was 4 O) 3.26 -270 -241 -239 -256 0.65", "O 112 (InGa2) 3.33 5.58 5.95 5.58 6.15 0.04", "Ga 31 (4 O, was 5 O) 3.40 -14.1 -19.2 -19.2 -19.7 0.67", "Ga 33 (5 O, was 4 O) 3.92 -18.4 -27.2 -27.6 -28.3 0.68", "O 82 (InGa2) 3.99 6.02 6.06 5.65 6.31 0.24"]}, "run_times": ["r²SCAN ground state, with core levels and field gradients, in VASP, 2 runs (179 to 180 atoms): 482 to 781 s each on 16 vCPUs (AMD EPYC, Intel Xeon).", "LAK ground state, with core levels and field gradients, in VASP (179 atoms): 656 s on 16 vCPUs (AMD EPYC).", "HSE06 ground state, with core levels and field gradients, in VASP (179 atoms): 4,010 s on 16 vCPUs (AMD EPYC)."]}